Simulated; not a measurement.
{"formula": "Ba2CrSe3", "space_group": "Pnma", "property": "relaxed structure and formation energy", "method": {"name": "r²SCAN+rVV10", "program": "dft"}, "notes": ["A learned potential took the relaxation's first steps, and DFT finished it. No distortion of lower symmetry was looked for, except any that an order of spins or orbitals brings, so the crystal may be unstable against one.", "The hull is built from a list of measured and predicted phases of these elements, in the same method. Most of those were relaxed by a learned potential and then loosely by DFT, which in a few left the potential's cell as it was.", "In our tests the cohesive energies of 22 transition metals missed by 0.4 eV per atom on average, and a compound carries its elements' errors in proportion.", "The states at the Fermi level are averaged over about 0.1 eV.", "A label such as Ba1 counts that element's sites, in the structure's order.", "The formation energy is relative to bcc Ba, antiferromagnetic bcc Cr and trigonal Se.", "Our list of phases has no other structure of this formula, so none was compared.", "Without a U, r²SCAN+rVV10 can turn an insulating sulfide or selenide with moments into a metal, as r²SCAN did GaV₄S₈ in our tests, though most such metals had no gap in HSE06 either.", "r²SCAN+rVV10 can give a metal moments that are too large, or that the real one lacks, and can choose the wrong order.", "r²SCAN puts the magnetic metals Cr, Fe and Co too low in energy beside many of their compounds, so this crystal's energy above the hull may be too high."], "caution": "Some of these results are doubtful; see the notes after them.", "structure": {"cell": {"a": 9.049, "b": 4.523, "c": 17.488}, "sites": [["Ba", "4c", 0.0917, 0.25, 0.2117], ["Ba", "4c", 0.2424, 0.25, 0.9555], ["Cr", "4c", 0.1211, 0.25, 0.6305], ["Se", "4c", 0.1725, 0.25, 0.7712], ["Se", "4c", 0.3732, 0.25, 0.5698], ["Se", "4c", 0.4919, 0.25, 0.1016]], "relaxed_in": "r²SCAN+rVV10", "before_relaxation": {"source": "a guess, made by putting other elements into another crystal's structure, and relaxing or resizing it with learned potentials", "space_group": "Pnma", "cell": {"a": 9.176, "b": 4.504, "c": 17.83}, "sites": [["Ba", "4c", 0.0859, 0.25, 0.2119], ["Ba", "4c", 0.2443, 0.25, 0.9571], ["Cr", "4c", 0.1255, 0.25, 0.6342], ["Se", "4c", 0.1776, 0.25, 0.7731], ["Se", "4c", 0.3725, 0.25, 0.5713], ["Se", "4c", 0.4891, 0.25, 0.1048]]}}, "values": {"formation_energy_eV_per_atom": -1.769, "energy_above_hull_meV_per_atom": 69, "cohesive_energy_eV_per_atom": 4.49, "band_gap_eV": 0.0, "states_at_fermi_level_per_eV_per_atom": 0.44, "unenhanced_sommerfeld_coefficient_mJ_per_K2_per_mol_of_atoms": 1.05, "density_g_per_cm3": 5.23, "volume_Å3_per_atom": 29.83, "magnetic_order": "ferromagnetic", "kind_of_order_is_decided_in_this_method": false, "net_moment_μB_per_formula_unit": 4.0, "dimensions_of_bonding": 3, "is_polar": false, "nearest_neighbours_Å": {"Cr–Se": 2.5, "Ba–Se": 3.19}, "neighbours": {"Ba1": "7 Se at 3.28 to 3.39 Å [1 more Se at 4.10 Å]", "Ba2": "7 Se at 3.19 to 3.45 Å", "Cr": "4 Se (1 at 2.50, 1 at 2.52 and 2 at 2.53 Å) [CrSe₄ tetrahedron, angles 104 to 126°]", "Se1": "1 Cr at 2.50 Å and 5 Ba (3 at 3.28 and 2 at 3.30 Å)", "Se2": "1 Cr at 2.52 Å and 5 Ba (2 at 3.19 and 3 at 3.37 Å)", "Se3": "2 Cr at 2.53 Å (126° apart) and 4 Ba (1 at 3.39, 1 at 3.41 and 2 at 3.45 Å)"}, "shortest_distances_of_other_pairs_Å": {"Ba–Cr": 3.73}, "lowest_mixture_of_other_formulas": [{"formula": "BaSe", "space_group": "Fm-3m", "share_of_atoms": 0.667, "formation_energy_eV_per_atom": -2.395, "structure_is_from": "the Materials Project"}, {"formula": "Cr3Se4", "space_group": "C2/m", "share_of_atoms": 0.292, "formation_energy_eV_per_atom": -0.826, "structure_is_from": "the Materials Project"}, {"formula": "Cr", "share_of_atoms": 0.042}], "energy_above_that_mixture_meV_per_atom": 69}, "notes_on_the_results": {"notes": ["Through its 7 Se, Ba1 shares faces with 2 Ba, edges with 7 Ba and 4 Cr, and corners with 7 Ba. Through its 7 Se, Ba2 shares edges with 11 Ba and 3 Cr, and corners with 3 Ba and 4 Cr. Through its 4 Se, Cr shares edges with 7 Ba, and corners with 4 Ba and 2 Cr (Cr–Se–Cr 126°).", "The relaxed crystal is itself among the listed phases, one built by analogy with a form of Ba₂MnSe₃.", "The magnetic order is undecided, since the lowest states are too close to rank with confidence."], "on_the_method": {"known_error": "On compounds with a large volume per atom in our tests, it missed measured formation enthalpies by 0.06 eV per atom and volumes by 1.7% on average. Its competing phases and elements may have used any of our builds. Put on one zero, their energies agreed within 0.13 meV per atom in nine of ten, but about one magnetic run in fifty ended in another state."}}, "run_times": {"relaxation_and_ground_state": ["The learned potential PET-OMat, first guess at the structure, which DFT may not use (24 atoms): 9 s on 4 vCPUs (AMD EPYC).", "r²SCAN+rVV10 single point (24 atoms, 12 k-points, spin-polarised): 52 s on 4 vCPUs (Intel Xeon).", "r²SCAN+rVV10 single point, 17 runs (spin-polarised): from 29 s (24 atoms, 108 k-points, light settings) to 4.0 min (96 atoms, 3×3×3 k-mesh, light settings) on 16 vCPUs, summing to 25 min.", "r²SCAN+rVV10 relaxation, 2 runs (spin-polarised): 96 s (24 atoms, 56 k-points, 6 steps) and 11 min (96 atoms, 8 k-points, 5 steps) on 16 vCPUs (Intel Xeon).", "r²SCAN+rVV10 single point with band energies, 2 runs (24 atoms, 128 k-points, spin-polarised): 98 s (bands at 4 k-points) and 3.1 min (bands at 100 k-points) on 16 vCPUs (Intel Xeon).", "Together these used 11 vCPU-hours."]}}